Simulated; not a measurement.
{"property": "how strain changes a point defect's energies", "host": "B2 NiAl", "formula": "NiAl", "defect": "Si on a site of Ni", "symbol": "Si_Ni", "method": "Plane-wave PAW DFT, in a supercell of 128 sites with 6×6×6 k-points, Methfessel–Paxton smearing of 0.2 eV and the defect's own symmetry, at 0 K and without vibrations, dispersion or spin–orbit coupling. It started on that site and was rattled and relaxed, and no other site was searched. PBEsol relaxed the atoms to 0.005 eV/Å without strain, and to 0.01 at each strain of the series. r²SCAN and RPBE each moved the atoms again, without strain. Each method has its own lattice and elastic constants, and its cutoff's middle is 390 eV in PBEsol, 570 eV in r²SCAN and 390 eV in RPBE. Each relaxed cell was searched for lower electronic states of that symmetry. A strained one starts from the unstrained structure and magnetic order, so another form may come lower under strain. Dipoles come from the stress less the perfect supercell's, averaged over the defect's own symmetry.", "known_error": "On about 4×4×4 k-points the main method (PBEsol, or RPBE in Fe, Co and Ni) missed 63 measured volumes of solutes and vacancies in elemental metals by just over 25% of their mean size on average, with every clear sign right, which narrowly fails a mark that was set beforehand. It was worst in iron and for both vacancies that were checked, whose contractions came out about twice the measured ones. No compound was checked. The series' departures from straight lines depend on the k-mesh, and are unsure.", "definitions": "Strain and stress are positive in tension. The conventional cell's a lies along x and its b in the plane of x and y, and tensors are listed as xx, yy, zz, yz, xz and xy. The elastic dipole is minus the formation energy's slope in the strain, with the atoms' chemical potentials fixed. The relaxation volume is that energy's slope in the pressure, where 1 Å³ is 6.24 meV/GPa. It's the crystal's change of volume at a fixed number of sites. An atom's listed neighbours are only its nearest, and may leave out bonds that are over about a tenth longer. Under biaxial strain the crystal is a film on the named plane with a free face, and under uniaxial stress a bar along the named direction with free sides, both by linear elasticity.", "notes": [], "host_crystal": {"space_group": "Pm-3m", "a_b_c_Å": {"PBEsol": [2.862, 2.862, 2.862], "r²SCAN": [2.864, 2.864, 2.864], "RPBE": [2.916, 2.916, 2.916]}, "volume_per_atom_Å3": {"PBEsol": 11.72, "r²SCAN": 11.74, "RPBE": 12.4}, "bulk_modulus_GPa": {"PBEsol": 173, "r²SCAN": 176, "RPBE": 149}, "elastic_constants_in_PBEsol_GPa": {"C11": 225, "C12": 147, "C44": 128}}, "structure_in_PBEsol": {"point_group_within_0.04_Å": "m-3m", "in_words": "One Si has 8 Al at 2.58 Å and 6 Ni at 2.82 Å, and lies on a site of Ni, which in the perfect crystal has 8 neighbours at a mean 2.48 Å.", "nearest_atoms_Å": ["Si 0.00 0.00 0.00", "Al 1.49 1.49 1.49", "Al -1.49 1.49 1.49", "Al 1.49 1.49 -1.49", "Al -1.49 1.49 -1.49", "Al -1.49 -1.49 1.49", "Al 1.49 -1.49 1.49", "Al -1.49 -1.49 -1.49", "Al 1.49 -1.49 -1.49", "Ni 0.00 0.00 2.82", "Ni 2.82 0.00 0.00", "Ni -2.82 0.00 0.00", "Ni 0.00 0.00 -2.82", "Ni 0.00 2.82 0.00", "Ni 0.00 -2.82 0.00"]}, "Bader_charges_and_volumes_in_PBEsol": "Si -1.52 e and 19.3 Å³; the perfect host's Al +1.74 e and 6.2 Å³; the perfect host's Ni -1.74 e and 17.2 Å³", "elastic_dipole_eV": {"PBEsol": [5.4, 5.4, 5.4, 0.0, 0.0, 0.0], "r²SCAN": [5.1, 5.1, 5.1, 0.0, 0.0, 0.0], "RPBE": [4.6, 4.6, 4.6, 0.0, 0.0, 0.0]}, "relaxation_volume_Å3": {"PBEsol": 5.0, "r²SCAN": 4.6, "RPBE": 4.9}, "slopes_of_the_formation_energy": {"meV_per_%_of_biaxial_strain": {"(0 0 1)": {"PBEsol": -37, "r²SCAN": -37, "RPBE": -32}}, "meV_per_%_of_strain_under_uniaxial_stress": {"[1 0 0]": {"PBEsol": -11, "r²SCAN": -11, "RPBE": -10}}}, "agreement_of_the_methods": "Each of the defect's volumes and slopes has 3 methods. Of the 3 that aren't close to zero, they agree on every sign, and their range is a median 15% of the largest size.", "series_in_PBEsol": {"hydrostatic_pressure": {"volume_change_%": [-1.5, 0.0, 1.5], "pressure_GPa": [2.68, 0.0, -2.5], "defect": {"change_in_formation_energy_meV": [81, 0, -80], "mean_distance_from_Si_to_its_8_nearest_Al_Å": [2.564, 2.576, 2.59]}}, "biaxial_strain_on_(0 0 1)": {"strain_%": [-2.0, -1.0, 0.0, 1.0, 2.0], "stress_GPa": [-3.42, -1.75, 0.0, 1.86, 3.87], "volume_change_per_unit_strain": 0.69, "defect": {"change_in_formation_energy_meV": [52, 32, 0, -48, -105], "mean_distance_from_Si_to_its_8_nearest_Al_Å": [2.565, 2.57, 2.576, 2.584, 2.592]}}, "uniaxial_stress_along_[1 0 0]": {"strain_%": [-1.0, 0.0, 1.0], "stress_GPa": [-1.16, 0.0, 1.02], "volume_change_per_unit_strain": 0.21, "defect": {"change_in_formation_energy_meV": [7, 0, -14], "mean_distance_from_Si_to_its_8_nearest_Al_Å": [2.574, 2.576, 2.579]}}}, "run_times": ["PBEsol relaxation, in the DFT code (128 atoms): 18 s on 32 vCPUs (AMD EPYC).", "PBEsol relaxation and search for lower states of the perfect supercell, in the DFT code (128 atoms): 56 s on 32 vCPUs (AMD EPYC).", "PBEsol relaxation and search for lower states, in the DFT code (128 atoms): 89 s on 32 vCPUs (AMD EPYC).", "PBEsol relaxations and searches for lower states under strain of the perfect supercell, in the DFT code, 3 runs (128 atoms): 116 to 393 s each on 32 vCPUs (AMD EPYC).", "PBEsol relaxations and searches for lower states under strain, in the DFT code, 3 runs (128 atoms): 124 to 376 s each on 32 vCPUs (AMD EPYC).", "r²SCAN relaxation and search for lower states of the perfect supercell, in the DFT code (128 atoms): 123 s on 32 vCPUs (AMD EPYC).", "r²SCAN relaxation and search for lower states, in the DFT code (128 atoms): 207 s on 32 vCPUs (AMD EPYC).", "RPBE relaxation and search for lower states of the perfect supercell, in the DFT code (128 atoms): 76 s on 32 vCPUs (AMD EPYC).", "RPBE relaxation and search for lower states, in the DFT code (128 atoms): 69 s on 32 vCPUs (AMD EPYC)."]}